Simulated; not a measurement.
{"material": "amorphous Ca₀.₆Al₀.₄O₁.₂ on monolayer MoTe₂", "family": "amorphous insulators on monolayer channels", "design": {"channel": "MoTe2", "host": "Ca", "guest": "Al", "share": 0.4, "nitrogen": 0}, "what": "one periodic stack of amorphous Ca₀.₆Al₀.₄O₁.₂ and monolayer MoTe₂, with two interfaces", "formula": "Al30Ca45Mo12H8O94Te24", "method": "A stack is periodic, with one perfect trigonal prismatic sheet of 12 formula units between the two faces of a film of the insulator. The film was melted and quenched alone by the learned potential PET-MAD, with every mass set to 25 u, and four hydrogens on each face, which extra anions balance (two H₂O in an oxide). Restraints kept it within 21 Å, the anions apart, and each hydrogen on an anion near its face. That potential, with D3's dispersion, laid the sheet on the film and set the stack's height. Then r²SCAN+rVV10 relaxed its atoms for up to about eight steps at Γ, and r²SCAN at one other k-point lined up the sheet and the film's middle by the potentials at their atoms. The insulator's edges are medians over 6 cells of the glass alone, which PET-MAD quenched and r²SCAN relaxed. They are from PBE0 with 1/ε∞ of exact exchange, in one snapshot of PET-MAD's zero-point and 300 K vibrations. The sheet is cut from the 2H crystal, as r²SCAN+rVV10 relaxes that. Its edges are the free sheet's in HSE06, each moved as spin–orbit coupling moves r²SCAN's. The code is our DFT code, but for the crystal, the spin–orbit shifts and the glass's ε∞, which are VASP's.", "check_against_measurements": {"summary": "This method failed its check, against 20 barriers for holes by photoemission on MoS₂ and WS₂ of one or more layers. A change of insulator was 1.31 eV off (root mean square), where 0.5 was allowed and predicting no change gives 1.28. The values were 1.0 eV off, and the worst, one each of TiO₂ and ZnO, 2.5 eV. Three changes of channel on silica were 0.95 eV off, against 0.57. Six conduction edges by internal photoemission were from 0.4 eV too low to 1.4 eV too high. These figures are from before hydrogen was tethered to the anions in the melt. The channel's gap, which the barrier for electrons subtracts, is unchecked, as are the density, the permittivity and the bonds.", "properties": {}}, "caveats": ["The barriers rest on the dipoles of the film's faces, which the potential and the assumed amount of hydrogen set, and the standard errors leave that out. The potential feels no long-range field, and nothing keeps a film unpolarised. So a stack's barriers are for the film's middle, between faces whose own can differ by 2 eV. An insulator that is grown on a sheet may meet it quite differently, and its screening of the sheet's gap isn't included.", "A stack has a gap if r²SCAN gives it over 0.3 eV at its one k-point. The others are averaged in, and the mean is unsound if they are the majority.", "By our own rule, a cell is partly crystallised if its cations' strongest Bragg peak is over half a perfect crystal's. Glassy ones have 0.15 to 0.4 of it, and some lie between.", "The hybrid's gaps of these glasses can miss those of real films by about 2 eV either way. Silica's is 9.9 eV against a measured 8.9 (Afanas'ev and Stesmans, 2000).", "The quick quench leaves defects in some films, such as molecules of water, or silicon with under four anions."], "this_stack": {"electron_barrier_ev": 3.085, "hole_barrier_ev": 1.538, "r2scan_gap_at_one_k_point_ev": 1.159}, "mean_of_all_stacks": {"electron_barrier_ev": 2.699, "hole_barrier_ev": 1.922, "percent_with_a_gap": 100.0}, "partly_crystallised": false, "strongest_bragg_peak_of_the_cations": 0.166, "closest_pair_across_without_hydrogen": {"atoms": "Te–O", "angstrom": 2.99}, "hydrogens_on_no_anion": 0, "oxygens_with_two_or_more_hydrogens": 0, "quench_ps": 14.7, "structure_from_learned_potential": {"lattice_angstrom": [[12.271, 0.0, 0.0], [-6.135, 10.627, 0.0], [0.0, 0.0, 27.807]], "sites_fractional": [["Mo", 0.1683, 0.6655, 0.0668], ["Te", 0.8348, 0.3307, 0.0016], ["Te", 0.8359, 0.3342, 0.1315], ["Mo", 0.3371, 0.9997, 0.0687], ["Te", 0.0027, 0.6667, 0.0019], ["Te", 0.9998, 0.6628, 0.1306], ["Mo", 0.1678, 0.1659, 0.0681], ["Te", 0.8353, 0.8321, 0.0022], ["Te", 0.8348, 0.8318, 0.1326], ["Mo", 0.3357, 0.5004, 0.0674], ["Te", 0.0013, 0.1645, 0.0027], ["Te", 0.9978, 0.1652, 0.1306], ["Mo", 0.4997, 0.8307, 0.0683], ["Te", 0.169, 0.4991, 0.002], ["Te", 0.1683, 0.4993, 0.1314], ["Mo", 0.5033, 0.3314, 0.0678], ["Te", 0.1703, 0.9998, 0.0052], ["Te", 0.1672, 0.9974, 0.1324], ["Mo", 0.6688, 0.6672, 0.0672], ["Te", 0.337, 0.3322, 0.0044], ["Te", 0.3356, 0.3329, 0.1315], ["Mo", 0.834, 0.9968, 0.0673], ["Te", 0.5013, 0.6663, 0.0026], ["Te", 0.5021, 0.6652, 0.1325], ["Mo", 0.6686, 0.1667, 0.0678], ["Te", 0.3354, 0.8332, 0.0033], ["Te", 0.3328, 0.8308, 0.1331], ["Mo", 0.8358, 0.498, 0.0656], ["Te", 0.5018, 0.1646, 0.0031], ["Te", 0.5029, 0.1661, 0.1331], ["Mo", 0.0001, 0.8312, 0.0677], ["Te", 0.668, 0.4989, 0.0025], ["Te", 0.6718, 0.5011, 0.1307], ["Mo", 0.0017, 0.3336, 0.0665], ["Te", 0.6664, 0.998, 0.0044], ["Te", 0.6676, 0.9984, 0.1321], ["Al", 0.662, 0.3322, 0.7294], ["O", 0.3225, 0.9643, 0.4991], ["O", 0.7986, 0.7454, 0.839], ["O", 0.0566, 0.185, 0.5771], ["O", 0.7684, 0.0975, 0.7923], ["Ca", 0.3319, 0.2116, 0.2696], ["O", 0.7067, 0.2253, 0.3156], ["Ca", 0.7948, 0.6126, 0.6789], ["Ca", 0.9958, 0.4746, 0.4243], ["O", 0.9378, 0.5468, 0.4888], ["O", 0.8981, 0.2463, 0.6505], ["O", 0.9931, 0.9223, 0.6286], ["O", 0.7731, 0.7755, 0.4768], ["Al", 0.1623, 0.3131, 0.746], ["O", 0.3493, 0.4958, 0.6202], ["Ca", 0.6674, 0.812, 0.8549], ["O", 0.3887, 0.6748, 0.7496], ["O", 0.8057, 0.6639, 0.5513], ["Al", 0.492, 0.6342, 0.7795], ["O", 0.3464, 0.2021, 0.6141], ["O", 0.9623, 0.4381, 0.7817], ["O", 0.9277, 0.0832, 0.4213], ["O", 0.4379, 0.7055, 0.56], ["O", 0.3772, 0.6665, 0.3571], ["Al", 0.1778, 0.8512, 0.7503], ["O", 0.9994, 0.5139, 0.3428], ["O", 0.562, 0.1256, 0.836], ["O", 0.5024, 0.0616, 0.6099], ["Al", 0.5551, 0.4191, 0.3729], ["Ca", 0.0378, 0.9956, 0.7191], ["O", 0.5546, 0.3648, 0.8792], ["O", 0.0608, 0.7877, 0.2256], ["O", 0.3282, 0.7509, 0.6585], ["Ca", 0.8755, 0.8854, 0.4136], ["O", 0.6815, 0.7218, 0.6213], ["Ca", 0.1735, 0.0978, 0.8372], ["Al", 0.932, 0.4277, 0.8448], ["O", 0.0381, 0.4374, 0.5912], ["Ca", 0.7372, 0.234, 0.5059], ["Ca", 0.1159, 0.7547, 0.4851], ["Al", 0.8272, 0.8617, 0.635], ["Al", 0.5974, 0.0624, 0.3096], ["O", 0.508, 0.0125, 0.3641], ["O", 0.1484, 0.9024, 0.6955], ["O", 0.2104, 0.3748, 0.8049], ["O", 0.2122, 0.9212, 0.6048], ["Al", 0.3908, 0.5428, 0.5596], ["Ca", 0.7138, 0.5383, 0.8299], ["O", 0.7778, 0.3494, 0.578], ["O", 0.6476, 0.7544, 0.7681], ["Ca", 0.8936, 0.2964, 0.7242], ["Ca", 0.8274, 0.9556, 0.2916], ["Al", 0.1087, 0.3241, 0.8561], ["Al", 0.8887, 0.0742, 0.5857], ["O", 0.5692, 0.0864, 0.4658], ["Al", 0.0768, 0.842, 0.6389], ["O", 0.6383, 0.5354, 0.3255], ["O", 0.8569, 0.558, 0.2675], ["Ca", 0.3992, 0.5109, 0.3259], ["O", 0.0344, 0.782, 0.3151], ["O", 0.0886, 0.6867, 0.7618], ["Al", 0.1327, 0.273, 0.5217], ["O", 0.2338, 0.7457, 0.2798], ["Ca", 0.1269, 0.3476, 0.6366], ["O", 0.828, 0.2662, 0.4279], ["Ca", 0.5472, 0.042, 0.7613], ["Al", 0.6579, 0.5956, 0.582], ["Ca", 0.3986, 0.4311, 0.8521], ["Ca", 0.129, 0.5214, 0.5189], ["O", 0.8333, 0.8217, 0.7009], ["O", 0.2716, 0.0076, 0.2842], ["O", 0.4856, 0.6355, 0.8432], ["O", 0.1034, 0.9449, 0.8893], ["O", 0.6446, 0.3539, 0.7911], ["O", 0.2713, 0.2716, 0.7237], ["O", 0.6888, 0.4366, 0.4049], ["O", 0.3896, 0.1609, 0.4351], ["Ca", 0.3457, 0.8703, 0.5718], ["O", 0.884, 0.9464, 0.7821], ["Ca", 0.2068, 0.6817, 0.3614], ["Ca", 0.4229, 0.3756, 0.6524], ["Al", 0.8777, 0.8234, 0.5261], ["Ca", 0.636, 0.2195, 0.3981], ["Ca", 0.1047, 0.1838, 0.3717], ["O", 0.2398, 0.3168, 0.3068], ["Ca", 0.6569, 0.3708, 0.2796], ["O", 0.6503, 0.9557, 0.3013], ["O", 0.5108, 0.3061, 0.711], ["Al", 0.4517, 0.1172, 0.4849], ["O", 0.5129, 0.7859, 0.4471], ["Al", 0.3934, 0.8009, 0.7152], ["Ca", 0.1852, 0.0294, 0.459], ["O", 0.5394, 0.6775, 0.2822], ["O", 0.6665, 0.1971, 0.7126], ["Ca", 0.4176, 0.342, 0.4801], ["O", 0.0945, 0.9927, 0.3831], ["O", 0.2208, 0.3136, 0.8951], ["Ca", 0.3587, 0.5889, 0.4338], ["O", 0.8098, 0.7646, 0.2637], ["Ca", 0.9144, 0.5617, 0.5683], ["O", 0.6863, 0.0049, 0.8806], ["O", 0.8157, 0.4597, 0.7179], ["O", 0.811, 0.152, 0.5644], ["Ca", 0.9986, 0.778, 0.8417], ["O", 0.9449, 0.7276, 0.4086], ["Ca", 0.4805, 0.7073, 0.6388], ["O", 0.1286, 0.9348, 0.7881], ["Ca", 0.852, 0.5765, 0.3517], ["Ca", 0.7386, 0.9363, 0.7225], ["O", 0.5319, 0.5473, 0.5396], ["Al", 0.4158, 0.3219, 0.7552], ["Ca", 0.5635, 0.2709, 0.592], ["O", 0.153, 0.1869, 0.2277], ["Al", 0.0738, 0.8418, 0.3751], ["Ca", 0.4488, 0.7973, 0.2689], ["O", 0.4496, 0.4548, 0.4036], ["O", 0.2651, 0.4372, 0.5224], ["O", 0.8095, 0.2901, 0.8671], ["Ca", 0.4144, 0.8966, 0.4373], ["Al", 0.173, 0.8493, 0.2726], ["O", 0.5046, 0.3329, 0.2294], ["O", 0.0347, 0.8881, 0.5094], ["O", 0.0197, 0.2977, 0.4927], ["O", 0.2094, 0.1962, 0.4996], ["O", 0.1547, 0.6895, 0.5568], ["Al", 0.1067, 0.2604, 0.2712], ["Al", 0.8044, 0.7772, 0.772], ["Ca", 0.5792, 0.8299, 0.3701], ["O", 0.9818, 0.6782, 0.6398], ["Ca", 0.6708, 0.0848, 0.6444], ["O", 0.4869, 0.2785, 0.337], ["Al", 0.9244, 0.5622, 0.7671], ["O", 0.0752, 0.4433, 0.8649], ["Al", 0.6774, 0.6871, 0.3036], ["Al", 0.8853, 0.3044, 0.5957], ["Ca", 0.3508, 0.0645, 0.361], ["O", 0.7425, 0.8032, 0.3505], ["O", 0.007, 0.163, 0.8473], ["O", 0.3883, 0.2344, 0.8105], ["O", 0.1973, 0.6283, 0.4447], ["O", 0.34, 0.8926, 0.7464], ["O", 0.0615, 0.375, 0.2516], ["Al", 0.915, 0.0973, 0.7973], ["Al", 0.714, 0.1412, 0.847], ["O", 0.9765, 0.1549, 0.3044], ["O", 0.8458, 0.6581, 0.7624], ["O", 0.4775, 0.4819, 0.7719], ["Ca", 0.1359, 0.6243, 0.6343], ["O", 0.6305, 0.4766, 0.6227], ["Al", 0.5348, 0.2521, 0.8321], ["Ca", 0.6172, 0.7955, 0.512], ["O", 0.4913, 0.0124, 0.2598], ["O", 0.9054, 0.5586, 0.8385], ["Al", 0.9237, 0.7217, 0.2602], ["Ca", 0.7882, 0.5922, 0.4645], ["O", 0.2175, 0.8598, 0.396], ["O", 0.0102, 0.1749, 0.7463], ["O", 0.8092, 0.9959, 0.6425], ["O", 0.5547, 0.9104, 0.7033], ["O", 0.1368, 0.4186, 0.7125], ["O", 0.8388, 0.9218, 0.5602], ["Ca", 0.1691, 0.0647, 0.5719], ["Ca", 0.3528, 0.0534, 0.6583], ["Ca", 0.0461, 0.565, 0.263], ["Ca", 0.1777, 0.5518, 0.779], ["O", 0.5334, 0.2621, 0.5147], ["O", 0.0595, 0.333, 0.3938], ["Ca", 0.9138, 0.2947, 0.3346], ["Al", 0.9492, 0.2281, 0.437], ["H", 0.4138, 0.0162, 0.2637], ["H", 0.1022, 0.1288, 0.2032], ["H", 0.028, 0.3524, 0.2194], ["H", 0.5162, 0.3872, 0.2028], ["H", 0.581, 0.3597, 0.9113], ["H", 0.6667, 0.0071, 0.9141], ["H", 0.1984, 0.288, 0.9279], ["H", 0.0835, 0.9509, 0.9222]]}, "structure_after_r2scan": {"lattice_angstrom": [[12.271, 0.0, 0.0], [-6.135, 10.627, 0.0], [0.0, 0.0, 27.807]], "sites_fractional": [["Mo", 0.2678, 0.7683, 0.0592], ["Te", 0.9246, 0.4379, 0.995], ["Te", 0.928, 0.4405, 0.1273], ["Mo", 0.4203, 0.098, 0.062], ["Te", 0.0926, 0.7691, 0.9981], ["Te", 0.0972, 0.7697, 0.1221], ["Mo", 0.2649, 0.269, 0.062], ["Te", 0.9246, 0.9361, 0.9971], ["Te", 0.9271, 0.9344, 0.1276], ["Mo", 0.4181, 0.5976, 0.0603], ["Te", 0.0891, 0.2693, 0.0014], ["Te", 0.0921, 0.2741, 0.1228], ["Mo", 0.5949, 0.9448, 0.0614], ["Te", 0.2591, 0.6019, 0.9928], ["Te", 0.2602, 0.6052, 0.1268], ["Mo", 0.5934, 0.4435, 0.0618], ["Te", 0.2608, 0.1041, 0.9957], ["Te", 0.2603, 0.1032, 0.128], ["Mo", 0.7643, 0.7681, 0.0619], ["Te", 0.4259, 0.4359, 0.996], ["Te", 0.4251, 0.4384, 0.1265], ["Mo", 0.9175, 0.0958, 0.0628], ["Te", 0.5936, 0.771, 0.9989], ["Te", 0.5915, 0.7697, 0.1237], ["Mo", 0.7677, 0.2705, 0.0622], ["Te", 0.4288, 0.9397, 0.9951], ["Te", 0.4252, 0.9347, 0.1265], ["Mo", 0.9187, 0.5983, 0.0611], ["Te", 0.5944, 0.2702, 0.0004], ["Te", 0.5941, 0.271, 0.1244], ["Mo", 0.0947, 0.9428, 0.0613], ["Te", 0.7582, 0.6034, 0.9952], ["Te", 0.7589, 0.6027, 0.1281], ["Mo", 0.0936, 0.4479, 0.0605], ["Te", 0.7622, 0.106, 0.9962], ["Te", 0.7586, 0.1029, 0.1288], ["Al", 0.648, 0.3147, 0.733], ["O", 0.3039, 0.9445, 0.5005], ["O", 0.7796, 0.7241, 0.8429], ["O", 0.0379, 0.1615, 0.5779], ["O", 0.75, 0.0726, 0.7961], ["Ca", 0.3104, 0.1909, 0.2678], ["O", 0.6849, 0.2064, 0.3169], ["Ca", 0.7816, 0.5889, 0.6824], ["Ca", 0.978, 0.4505, 0.4254], ["O", 0.9203, 0.5235, 0.4895], ["O", 0.8791, 0.2257, 0.6529], ["O", 0.972, 0.896, 0.6282], ["O", 0.751, 0.7477, 0.4765], ["Al", 0.1435, 0.2915, 0.7475], ["O", 0.3316, 0.4732, 0.6215], ["Ca", 0.648, 0.7934, 0.8547], ["O", 0.3727, 0.6579, 0.7494], ["O", 0.789, 0.6427, 0.5521], ["Al", 0.4746, 0.6159, 0.7796], ["O", 0.3303, 0.1795, 0.6163], ["O", 0.9512, 0.418, 0.7866], ["O", 0.9006, 0.0575, 0.4182], ["O", 0.4208, 0.6809, 0.5604], ["O", 0.3629, 0.6562, 0.3572], ["Al", 0.1621, 0.8309, 0.7514], ["O", 0.9779, 0.4915, 0.3443], ["O", 0.5471, 0.1095, 0.8369], ["O", 0.4859, 0.0404, 0.6117], ["Al", 0.5302, 0.3968, 0.3728], ["Ca", 0.0215, 0.9734, 0.7221], ["O", 0.5372, 0.3449, 0.8811], ["O", 0.0331, 0.763, 0.2262], ["O", 0.314, 0.7335, 0.658], ["Ca", 0.8544, 0.8602, 0.4138], ["O", 0.6642, 0.6999, 0.6224], ["Ca", 0.1615, 0.0803, 0.8384], ["Al", 0.9215, 0.4069, 0.8497], ["O", 0.0217, 0.4147, 0.5923], ["Ca", 0.7217, 0.2115, 0.507], ["Ca", 0.0964, 0.7316, 0.4863], ["Al", 0.8089, 0.8356, 0.6395], ["Al", 0.576, 0.0439, 0.3105], ["O", 0.4872, 0.9926, 0.3652], ["O", 0.128, 0.8791, 0.6968], ["O", 0.1918, 0.354, 0.8063], ["O", 0.194, 0.8986, 0.6062], ["Al", 0.3733, 0.5181, 0.5608], ["Ca", 0.7082, 0.5193, 0.8388], ["O", 0.7615, 0.3275, 0.5788], ["O", 0.6315, 0.735, 0.77], ["Ca", 0.879, 0.2808, 0.7264], ["Ca", 0.8031, 0.934, 0.2919], ["Al", 0.0949, 0.3003, 0.8586], ["Al", 0.869, 0.048, 0.5855], ["O", 0.5517, 0.0664, 0.4675], ["Al", 0.0579, 0.8184, 0.6399], ["O", 0.6137, 0.5127, 0.3253], ["O", 0.8317, 0.5341, 0.2688], ["Ca", 0.3747, 0.4906, 0.3268], ["O", 0.0102, 0.7597, 0.3159], ["O", 0.0763, 0.6665, 0.764], ["Al", 0.1136, 0.249, 0.5224], ["O", 0.2091, 0.7237, 0.2809], ["Ca", 0.1086, 0.3235, 0.6382], ["O", 0.809, 0.2438, 0.4278], ["Ca", 0.533, 0.0205, 0.7636], ["Al", 0.6422, 0.5733, 0.5835], ["Ca", 0.3862, 0.4146, 0.8518], ["Ca", 0.113, 0.4997, 0.5202], ["O", 0.8165, 0.7972, 0.7038], ["O", 0.246, 0.9861, 0.2837], ["O", 0.4655, 0.6176, 0.8432], ["O", 0.0942, 0.9289, 0.8919], ["O", 0.6327, 0.3426, 0.7943], ["O", 0.2512, 0.2484, 0.7246], ["O", 0.6629, 0.4135, 0.4053], ["O", 0.3735, 0.139, 0.4351], ["Ca", 0.3285, 0.8503, 0.5731], ["O", 0.8682, 0.9239, 0.7848], ["Ca", 0.1854, 0.6609, 0.3628], ["Ca", 0.4084, 0.3552, 0.6533], ["Al", 0.8577, 0.8008, 0.5256], ["Ca", 0.6148, 0.1986, 0.4], ["Ca", 0.0817, 0.1589, 0.3696], ["O", 0.2192, 0.2965, 0.3043], ["Ca", 0.6315, 0.3472, 0.2795], ["O", 0.6282, 0.936, 0.3028], ["O", 0.4979, 0.29, 0.7133], ["Al", 0.4339, 0.0973, 0.4862], ["O", 0.4946, 0.7689, 0.4492], ["Al", 0.3788, 0.784, 0.7147], ["Ca", 0.1673, 0.0072, 0.4594], ["O", 0.5132, 0.6506, 0.2803], ["O", 0.652, 0.1787, 0.7165], ["Ca", 0.3983, 0.321, 0.4808], ["O", 0.0734, 0.9705, 0.384], ["O", 0.212, 0.2824, 0.893], ["Ca", 0.3441, 0.5726, 0.4349], ["O", 0.7847, 0.7422, 0.2638], ["Ca", 0.8973, 0.5395, 0.5694], ["O", 0.6571, 0.9793, 0.8825], ["O", 0.8047, 0.4396, 0.7222], ["O", 0.7939, 0.1303, 0.5661], ["Ca", 0.9852, 0.7628, 0.8433], ["O", 0.9238, 0.7039, 0.4091], ["Ca", 0.4641, 0.6856, 0.6394], ["O", 0.1153, 0.9157, 0.7897], ["Ca", 0.8282, 0.5527, 0.3526], ["Ca", 0.7242, 0.9162, 0.7243], ["O", 0.5137, 0.52, 0.5419], ["Al", 0.3974, 0.3033, 0.7555], ["Ca", 0.5471, 0.2487, 0.5933], ["O", 0.1271, 0.1645, 0.2243], ["Al", 0.0521, 0.8194, 0.3759], ["Ca", 0.4237, 0.7738, 0.276], ["O", 0.4255, 0.4338, 0.4035], ["O", 0.2469, 0.4131, 0.5234], ["O", 0.7944, 0.269, 0.8707], ["Ca", 0.3935, 0.8772, 0.4386], ["Al", 0.1478, 0.8268, 0.2728], ["O", 0.4838, 0.314, 0.2251], ["O", 0.0143, 0.8639, 0.5084], ["O", 0.0008, 0.2727, 0.4923], ["O", 0.1909, 0.1724, 0.5005], ["O", 0.1361, 0.667, 0.5576], ["Al", 0.0851, 0.24, 0.2691], ["Al", 0.7869, 0.754, 0.7753], ["Ca", 0.5662, 0.8205, 0.3741], ["O", 0.9651, 0.6543, 0.6415], ["Ca", 0.6552, 0.0656, 0.6467], ["O", 0.4608, 0.2574, 0.3358], ["Al", 0.9127, 0.5424, 0.7717], ["O", 0.0603, 0.4165, 0.8722], ["Al", 0.6518, 0.6646, 0.3034], ["Al", 0.8684, 0.2821, 0.5973], ["Ca", 0.3288, 0.0433, 0.3606], ["O", 0.7175, 0.7801, 0.3505], ["O", 0.9906, 0.1399, 0.8499], ["O", 0.3734, 0.2175, 0.8107], ["O", 0.1795, 0.6065, 0.4452], ["O", 0.3254, 0.8765, 0.7452], ["O", 0.0449, 0.358, 0.2498], ["Al", 0.8977, 0.0746, 0.8001], ["Al", 0.6962, 0.121, 0.8498], ["O", 0.9552, 0.1345, 0.3024], ["O", 0.8345, 0.6389, 0.7676], ["O", 0.4542, 0.4628, 0.7707], ["Ca", 0.1206, 0.6031, 0.6349], ["O", 0.6176, 0.4557, 0.6247], ["Al", 0.519, 0.2351, 0.8329], ["Ca", 0.6021, 0.7771, 0.5133], ["O", 0.4699, 0.9951, 0.2609], ["O", 0.8988, 0.5412, 0.8437], ["Al", 0.8979, 0.6981, 0.2617], ["Ca", 0.7682, 0.5677, 0.4657], ["O", 0.1965, 0.8385, 0.3966], ["O", 0.9914, 0.153, 0.7488], ["O", 0.793, 0.9714, 0.6433], ["O", 0.5412, 0.8922, 0.7043], ["O", 0.1186, 0.3975, 0.714], ["O", 0.8166, 0.9018, 0.5559], ["Ca", 0.154, 0.0434, 0.5732], ["Ca", 0.3344, 0.0281, 0.6602], ["Ca", 0.0209, 0.5411, 0.2652], ["Ca", 0.1655, 0.5328, 0.7795], ["O", 0.5128, 0.2416, 0.5161], ["O", 0.0397, 0.3081, 0.3935], ["Ca", 0.8906, 0.2706, 0.3359], ["Al", 0.9288, 0.2033, 0.4367], ["H", 0.3921, 0.9983, 0.2643], ["H", 0.0672, 0.0847, 0.2106], ["H", 0.0174, 0.3404, 0.2166], ["H", 0.4946, 0.3957, 0.2168], ["H", 0.5497, 0.3279, 0.914], ["H", 0.6268, 0.9773, 0.9147], ["H", 0.1916, 0.2566, 0.9259], ["H", 0.0674, 0.9368, 0.9236]]}, "definitions": "The barrier for holes is the channel's valence edge less the insulator's, and that for electrons is the insulator's conduction edge less the channel's. By our own rule, the glass's valence edge passes over one filled level for every 20 anions, which in oxides usually puts it 0.2 to 0.7 eV under the highest, and with nitrogen can put it further. Its conduction edge passes over up to as many empty levels that are spread over fewer than ten atoms.", "run_times": ["r²SCAN and HSE06 on the channel in our DFT code, 2 runs (3 to 12 atoms): 17 to 235 s each on 16 vCPUs (AMD EPYC, Intel Xeon).", "melt, quench and vibrations of the glass with PET-MAD, 6 runs (121 atoms): 2,445 to 3,901 s each on 4 vCPUs (AMD EPYC).", "r²SCAN relaxation of the glass in our DFT code, 6 runs (121 atoms): 90 to 848 s each on 16 vCPUs (AMD EPYC).", "levels of the glass in our DFT code, once with HSE06 and twice with dielectric-dependent PBE0, 6 runs (121 atoms): 281 to 535 s each on 16 vCPUs (AMD EPYC, Intel Xeon).", "melt and quench of the film with PET-MAD, 16 runs (177 atoms): 2,945 to 3,987 s each on 4 vCPUs (AMD EPYC).", "relaxation of the sheet on the film with PET-MAD and D3, 16 runs (213 atoms): 524 to 851 s each on 4 vCPUs (AMD EPYC, Intel Xeon).", "r²SCAN+rVV10 relaxation of the stack in our DFT code, 15 runs (213 atoms): 108 to 261 s each on 16 vCPUs (AMD EPYC, Intel Xeon).", "r²SCAN+rVV10 relaxation of the stack in our DFT code, with no result as it stopped with an error, 2 runs: 230 to 314 s each on 16 vCPUs (AMD EPYC)."]}